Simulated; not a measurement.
{"formula": "Tm4Zn5Ge6", "space_group": "Cmc2_1", "property": "electric field gradients and quadrupole couplings", "method": {"name": "r²SCAN", "program": "our DFT code", "known_error": "In our tests on 74 crystals, 83 quadrupole couplings of various elements lay typically 10% from the measured ones, and within 25% four times in five, though small ones can be far off."}, "notes": ["The gradients are for atoms at rest. Vzz is the tensor's principal value of largest size. A coupling is the size of eQVzz/h, for the isotope's tabulated quadrupole moment Q (Stone, IAEA, INDC(NDS)-0833, 2021). A site's number counts its element's sites in the structure's order.", "In our tests on five metals of lanthanides with 4f in the core, each relaxed in both codes, our DFT code's and VASP's gradients at atoms other than the lanthanide and Pt differed by up to a quarter, and small ones and their asymmetries by more.", "Any hyperfine field from the 4f moments of Tm is left out.", "The remaining notes are on the crystal's structure and ground state.", "Tm is calculated as trivalent, with its 4f electrons held in the core, so their moment and levels are left out. Its PAW file is pslibrary's, regenerated with an added f projector that was set by agreement with VASP."], "caution": "Some of these results are doubtful; see the notes after them.", "structure": {"cell": {"a": 4.17, "b": 18.304, "c": 15.098}, "sites": [["Tm", "4a", 0, 0.0167, 0], ["Tm", "4a", 0, 0.0322, 0.2628], ["Tm", "4a", 0, 0.1683, 0.8035], ["Tm", "4a", 0, 0.1755, 0.4446], ["Zn", "4a", 0, 0.1509, 0.1266], ["Zn", "4a", 0, 0.3002, 0.1246], ["Zn", "4a", 0, 0.3454, 0.772], ["Zn", "4a", 0, 0.3502, 0.4809], ["Zn", "4a", 0, 0.4343, 0.1848], ["Ge", "4a", 0, 0.1135, 0.6174], ["Ge", "4a", 0, 0.2229, 0.9861], ["Ge", "4a", 0, 0.2275, 0.2652], ["Ge", "4a", 0, 0.431, 0.9054], ["Ge", "4a", 0, 0.4339, 0.6286], ["Ge", "4a", 0, 0.4397, 0.3539]], "relaxed_in": "r²SCAN", "starting_structure": "a measured one from the Crystallography Open Database"}, "values": {"sites": {"Tm1": {"Vzz_1e21_V_per_m2": null}, "Tm2": {"Vzz_1e21_V_per_m2": null}, "Tm3": {"Vzz_1e21_V_per_m2": null}, "Tm4": {"Vzz_1e21_V_per_m2": null}, "Zn1": {"Vzz_1e21_V_per_m2": 3.52, "asymmetry": 0.21, "Vzz_axis": "along a", "isotope": "67Zn", "quadrupole_coupling_size_MHz": 10.4, "highest_NQR_line_MHz": 3.09}, "Zn2": {"Vzz_1e21_V_per_m2": -1.84, "asymmetry": 0.88, "Vzz_axis": "along c", "isotope": "67Zn", "quadrupole_coupling_size_MHz": 5.44, "highest_NQR_line_MHz": 1.47}, "Zn3": {"Vzz_1e21_V_per_m2": 4.08, "asymmetry": 0.08, "Vzz_axis": "at 89° to its shortest bond (to Ge)", "isotope": "67Zn", "quadrupole_coupling_size_MHz": 12.0, "highest_NQR_line_MHz": 3.61}, "Zn4": {"Vzz_1e21_V_per_m2": 4.15, "asymmetry": 0.18, "Vzz_axis": "at 87° to its shortest bond (to Ge)", "isotope": "67Zn", "quadrupole_coupling_size_MHz": 12.2, "highest_NQR_line_MHz": 3.65}, "Zn5": {"Vzz_1e21_V_per_m2": 3.0, "asymmetry": 0.81, "Vzz_axis": "at 80° to its shortest bond (to Ge)", "isotope": "67Zn", "quadrupole_coupling_size_MHz": 8.86, "highest_NQR_line_MHz": 2.42}, "Ge1": {"Vzz_1e21_V_per_m2": -7.85, "asymmetry": 0.56, "isotope": "73Ge", "quadrupole_coupling_size_MHz": 37.2, "highest_NQR_line_MHz": 6.04}, "Ge2": {"Vzz_1e21_V_per_m2": 3.17, "asymmetry": 0.56, "isotope": "73Ge", "quadrupole_coupling_size_MHz": 15.0, "highest_NQR_line_MHz": 2.44}, "Ge3": {"Vzz_1e21_V_per_m2": 3.63, "asymmetry": 0.17, "isotope": "73Ge", "quadrupole_coupling_size_MHz": 17.2, "highest_NQR_line_MHz": 2.86}, "Ge4": {"Vzz_1e21_V_per_m2": 8.66, "asymmetry": 0.76, "isotope": "73Ge", "quadrupole_coupling_size_MHz": 41.0, "highest_NQR_line_MHz": 6.51}, "Ge5": {"Vzz_1e21_V_per_m2": 5.18, "asymmetry": 0.21, "isotope": "73Ge", "quadrupole_coupling_size_MHz": 24.5, "highest_NQR_line_MHz": 4.07}, "Ge6": {"Vzz_1e21_V_per_m2": -7.0, "asymmetry": 0.72, "isotope": "73Ge", "quadrupole_coupling_size_MHz": 33.2, "highest_NQR_line_MHz": 5.28}}}, "ground_state": {"method": "r²SCAN", "program": "our DFT code", "energy_above_hull_meV_per_atom": 0, "magnetic_order_without_4f_moments": "none"}, "notes_on_the_results": {"notes": ["In 10²¹ V/m², Vzz comes out as −4.37 (asymmetry 0.84) at Tm1, +6.22 (asymmetry 0.00) at Tm2, −4.66 (asymmetry 0.20) at Tm3 and −6.04 (asymmetry 0.55) at Tm4. That isn't given as a value, since the 4f electrons are frozen as a round shell, which leaves out their own gradient.", "At Ge1, Ge2, Ge3, Ge4, Ge5 and Ge6, a coarser mesh of k-points may change the gradient by up to a quarter, or by 0.04 × 10²¹ V/m² where it is small.", "Where the asymmetry is near 1, Vzz's sign and axis say little.", "The remaining notes are on the crystal's structure and ground state.", "The ground state's bands, in r²SCAN, touch or overlap only slightly, and that functional can close a real gap."]}, "run_times": {"this_property": ["Our DFT code, r²SCAN single point with electric field gradients, 2 runs (30 atoms): 49 s (180 k-points) and 83 s (120 k-points) on 16 vCPUs."]}}